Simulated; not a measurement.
{"formula": "K3NaMnCl6", "space_group": "R-3c", "property": "magnetic ground state among collinear orders", "method": {"name": "r²SCAN+U+rVV10 (U = 1.7 eV on Mn)", "program": "dft", "known_error": "On oxides and halides with a U in our tests, it told rightly whether a magnet has a net moment or is an antiferromagnet in 158 of 184, missed measured ordered moments by 0.3 μB on average, and gave an order to 10 of 11 that really have none. Its competing phases and elements may have used one too. Put on one zero, their energies agreed within 0.13 meV per atom in nine of ten, but about one magnetic run in fifty ended in another state."}, "notes": ["The moments are spins alone, and a site's is that within a sphere whose radius is about 0.4 of its atom's shortest bond.", "In our tests on five chlorides and bromides, the gap in r²SCAN with a U was up to 1.5 eV too narrow."], "caution": "Some of these results are doubtful; see the notes after them.", "structure": {"cell": {"a": 11.932, "c": 13.778}, "sites": [["K", "18e", 0.3793, 0, 0.25], ["Na", "6a", 0, 0, 0.25], ["Mn", "6b", 0, 0, 0], ["Cl", "36f", 0.0282, 0.1834, 0.3898]], "relaxed_in": "r²SCAN+U+rVV10 (U = 1.7 eV on Mn)", "starting_structure": "a measured one from the Crystallography Open Database"}, "values": {"magnetic_order": "antiferromagnetic", "kind_of_order_is_decided_in_this_method": false, "net_moment_μB_per_formula_unit": 0.0, "site_moments_μB": {"Mn": [4.49, -4.49]}, "list_of_orders": [{"order": "spins opposed in all of the Mn–Mn pairs at 6.89 Å and 1/3 at 7.26 Å", "energy_meV_per_magnetic_atom": -0.4}, {"order": "the ground state's order (spins opposed in all of the Mn–Mn pairs at 6.89 Å and all at 7.26 Å)", "energy_meV_per_magnetic_atom": -0.4}, {"order": "spins opposed in none of the Mn–Mn pairs at 6.89 Å and 2/3 at 7.26 Å", "energy_meV_per_magnetic_atom": -0.3}, {"order": "spins opposed in half of the Mn–Mn pairs at 6.89 Å and half at 7.26 Å", "energy_meV_per_magnetic_atom": -0.3}, {"order": "parallel spins", "energy_meV_per_magnetic_atom": 0}]}, "ground_state": {"method": "r²SCAN+U+rVV10", "program": "dft", "energy_above_hull_meV_per_atom": 0}, "notes_on_the_results": {"notes": ["By their coarse meshes of k-points, the list's energies can be several meV off.", "The lowest orders that were compared lie within 1 meV per magnetic atom of each other, so in this method the crystal would order only below about 10 K, if at all, unless other pairs of spins couple more strongly.", "The magnetic order is undecided, since the lowest states are too close to rank with confidence. One of them has a net moment of 5.0 μB per formula unit, and the values are for another. Spins are opposed in all of the Mn–Mn pairs at 6.89 Å and in all at 7.26 Å. The spins form alternating (101) layers, 4.1 Å apart. With its spins parallel, the net moment is 5.00 μB per formula unit, which counts the spin outside the spheres too.", "This is the lowest state found from five collinear starts. The list's distances and energies, per Mn, are from rougher runs with fewer k-points, on the structure relaxed from parallel spins. With the full k-points, and relaxed only where that promised a gain, this state lies 0.4 meV per Mn below parallel spins. Relaxing this order promised next to no gain, so its structure is the one to which the parallel start relaxed. The order that is lowest in the list has no final run to set against this one, so the pattern of the opposed spins is in doubt. The gap depends on the order: in r²SCAN+U+rVV10 and on the same k-points, another state, with a net moment of 5.0 μB per formula unit, has a gap that is 0.17 eV narrower."]}}